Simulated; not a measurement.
{"material": "amorphous Ti₀.₉Si₀.₁O₂ on 4H-SiC", "family": "amorphous insulators on GaN and silicon carbide", "design": {"channel": "4H-SiC", "host": "Ti", "guest": "Si", "share": 0.1, "nitrogen": 0}, "what": "one periodic stack of amorphous Ti₀.₉Si₀.₁O₂ and 4H-SiC(0001), with two interfaces", "formula": "Ti29C120H24O76Si123", "method": "Quenched from the melt with the learned potential PET-MAD, and partly relaxed in r²SCAN with the channel's inner planes held. The barriers use this stack's line-up, HSE06 edges for the channel, and dielectric-dependent PBE0 edges for the vibrating glass. The channel is two mirrored halves, whose backs are capped with hydrogen and face each other across a gap.", "check_against_measurements": {"summary": "Barriers for holes were compared with 18 photoemission values from three groups, mostly of simple oxides on GaN. A change of insulator within one group's values was 0.63 eV off, against 1.03 eV for predicting no change, but among the metal oxides alone it was hardly better than predicting no change. Barriers for electrons failed the same check (1.6 eV off, no better than no change), and oxynitrides, the interface's own dipole and the other properties are unchecked.", "properties": {"barrier for holes": {"bar": "missed, with an error in a change of 0.63 eV, where 0.5 was allowed and predicting no change gives 1.03", "least_change_taken_as_resolved": "0.65 eV"}}, "failed": {"barrier for electrons": "an error in a change of 1.63 eV, against a bar of 0.50 and 1.60 for predicting no change"}}, "caveats": ["The hybrid's gaps of these glasses can miss those of real films by about 2 eV either way. Silica's is 9.9 eV against a measured 8.9 (Afanas'ev and Stesmans, 2000), and MgO's barriers on GaN are 2.3 eV for holes and 0.1 for electrons, against a measured 1.2 and 2.8 (Supardan and colleagues, 2019)."], "caution": "Some of these results are doubtful; see the notes after them.", "quench_ps": 13.8, "barriers_ev": {"electrons": -0.241, "holes": 2.105}, "r2scan_gap_at_one_k_point_ev": 1.772, "largest_force_left_ev_angstrom": 0.038, "structure_from_learned_potential": {"lattice_angstrom": [[9.228, 5.328, 0.0], [-9.228, 5.328, 0.0], [0.0, 0.0, 45.101]], "sites_fractional": [["Si", 0.0013, 0.5024, 0.6066], ["Si", 0.1627, 0.8323, 0.609], ["Si", 0.0012, 0.003, 0.6098], ["Si", 0.1702, 0.3397, 0.6069], ["Si", 0.3325, 0.6703, 0.6058], ["Si", 0.3343, 0.1747, 0.6088], ["Si", 0.5022, 0.5041, 0.6066], ["Si", 0.6607, 0.8323, 0.6097], ["Si", 0.5017, 0.0046, 0.6075], ["Si", 0.6675, 0.3344, 0.6072], ["Si", 0.8343, 0.6685, 0.6071], ["Si", 0.8324, 0.1678, 0.6075], ["C", 0.166, 0.6695, 0.5926], ["C", 0.3316, 0.0031, 0.5958], ["C", 0.1662, 0.1696, 0.5943], ["C", 0.3358, 0.5043, 0.5924], ["C", 0.4999, 0.8371, 0.5935], ["C", 0.5019, 0.3362, 0.5936], ["C", 0.668, 0.6706, 0.594], ["C", 0.8318, 0.9991, 0.5956], ["C", 0.6677, 0.1691, 0.5927], ["C", 0.8333, 0.5007, 0.5935], ["C", 0.0002, 0.8372, 0.594], ["C", 0.0004, 0.3342, 0.5938], ["Si", 0.1664, 0.6675, 0.5515], ["Si", 0.3326, 0.0005, 0.5528], ["Si", 0.1663, 0.1667, 0.5523], ["Si", 0.3337, 0.5005, 0.5513], ["Si", 0.5004, 0.8342, 0.5518], ["Si", 0.5002, 0.3335, 0.5519], ["Si", 0.667, 0.6678, 0.5521], ["Si", 0.8329, 0.9992, 0.5528], ["Si", 0.6668, 0.1671, 0.5516], ["Si", 0.8331, 0.4999, 0.5518], ["Si", 0.0002, 0.8344, 0.5522], ["Si", 1.0, 0.3332, 0.5519], ["C", 0.1667, 0.5, 0.538], ["C", 0.3333, 0.8333, 0.538], ["C", 0.1667, 1.0, 0.538], ["C", 0.3333, 0.3333, 0.538], ["C", 0.5, 0.6667, 0.538], ["C", 0.5, 0.1667, 0.538], ["C", 0.6667, 0.5, 0.538], ["C", 0.8333, 0.8333, 0.538], ["C", 0.6667, 1.0, 0.538], ["C", 0.8333, 0.3333, 0.538], ["C", 0.0, 0.6667, 0.538], ["C", 0.0, 0.1667, 0.538], ["Si", 0.1667, 0.5, 0.496], ["Si", 0.3333, 0.8333, 0.496], ["Si", 0.1667, 1.0, 0.496], ["Si", 0.3333, 0.3333, 0.496], ["Si", 0.5, 0.6667, 0.496], ["Si", 0.5, 0.1667, 0.496], ["Si", 0.6667, 0.5, 0.496], ["Si", 0.8333, 0.8333, 0.496], ["Si", 0.6667, 1.0, 0.496], ["Si", 0.8333, 0.3333, 0.496], ["Si", 0.0, 0.6667, 0.496], ["Si", 0.0, 0.1667, 0.496], ["C", 0.1667, 0.6667, 0.482], ["C", 0.3333, 0.0, 0.482], ["C", 0.1667, 0.1667, 0.482], ["C", 0.3333, 0.5, 0.482], ["C", 0.5, 0.8333, 0.482], ["C", 0.5, 0.3333, 0.482], ["C", 0.6667, 0.6667, 0.482], ["C", 0.8333, 0.0, 0.482], ["C", 0.6667, 0.1667, 0.482], ["C", 0.8333, 0.5, 0.482], ["C", 0.0, 0.8333, 0.482], ["C", 0.0, 0.3333, 0.482], ["Si", 0.1667, 0.6667, 0.4401], ["Si", 0.3333, 0.0, 0.4401], ["Si", 0.1667, 0.1667, 0.4401], ["Si", 0.3333, 0.5, 0.4401], ["Si", 0.5, 0.8333, 0.4401], ["Si", 0.5, 0.3333, 0.4401], ["Si", 0.6667, 0.6667, 0.4401], ["Si", 0.8333, 0.0, 0.4401], ["Si", 0.6667, 0.1667, 0.4401], ["Si", 0.8333, 0.5, 0.4401], ["Si", 0.0, 0.8333, 0.4401], ["Si", 0.0, 0.3333, 0.4401], ["C", 1.0, 0.5, 0.4263], ["C", 0.1667, 0.8333, 0.4263], ["C", 0.0, 0.0, 0.4263], ["C", 0.1667, 0.3333, 0.4263], ["C", 0.3333, 0.6667, 0.4263], ["C", 0.3333, 0.1667, 0.4263], ["C", 0.5, 0.5, 0.4263], ["C", 0.6667, 0.8333, 0.4263], ["C", 0.5, 1.0, 0.4263], ["C", 0.6667, 0.3333, 0.4263], ["C", 0.8333, 0.6667, 0.4263], ["C", 0.8333, 0.1667, 0.4263], ["Si", 1.0, 0.5, 0.3843], ["Si", 0.1667, 0.8333, 0.3843], ["Si", 0.0, 0.0, 0.3843], ["Si", 0.1667, 0.3333, 0.3843], ["Si", 0.3333, 0.6667, 0.3843], ["Si", 0.3333, 0.1667, 0.3843], ["Si", 0.5, 0.5, 0.3843], ["Si", 0.6667, 0.8333, 0.3843], ["Si", 0.5, 1.0, 0.3843], ["Si", 0.6667, 0.3333, 0.3843], ["Si", 0.8333, 0.6667, 0.3843], ["Si", 0.8333, 0.1667, 0.3843], ["C", 0.1667, 0.6667, 0.3703], ["C", 0.3333, 0.0, 0.3703], ["C", 0.1667, 0.1667, 0.3703], ["C", 0.3333, 0.5, 0.3703], ["C", 0.5, 0.8333, 0.3703], ["C", 0.5, 0.3333, 0.3703], ["C", 0.6667, 0.6667, 0.3703], ["C", 0.8333, 0.0, 0.3703], ["C", 0.6667, 0.1667, 0.3703], ["C", 0.8333, 0.5, 0.3703], ["C", 0.0, 0.8333, 0.3703], ["C", 0.0, 0.3333, 0.3703], ["H", 0.1667, 0.6667, 0.3466], ["H", 0.3333, 0.0, 0.3466], ["H", 0.1667, 0.1667, 0.3466], ["H", 0.3333, 0.5, 0.3466], ["H", 0.5, 0.8333, 0.3466], ["H", 0.5, 0.3333, 0.3466], ["H", 0.6667, 0.6667, 0.3466], ["H", 0.8333, 0.0, 0.3466], ["H", 0.6667, 0.1667, 0.3466], ["H", 0.8333, 0.5, 0.3466], ["H", 0.0, 0.8333, 0.3466], ["H", 0.0, 0.3333, 0.3466], ["Si", 0.9997, 0.4991, 0.0002], ["Si", 0.1651, 0.8302, 0.997], ["Si", 0.9984, 0.0088, 0.9958], ["Si", 0.1663, 0.3367, 0.0021], ["Si", 0.3369, 0.6701, 0.0], ["Si", 0.3327, 0.166, 0.0003], ["Si", 0.4998, 0.4999, 0.9994], ["Si", 0.6644, 0.8336, 0.0003], ["Si", 0.499, 0.999, 0.0008], ["Si", 0.666, 0.3336, 0.0011], ["Si", 0.8301, 0.6657, 0.9993], ["Si", 0.8313, 0.1692, 0.0025], ["C", 0.1662, 0.6667, 0.013], ["C", 0.3302, 0.9971, 0.0131], ["C", 0.1653, 0.1672, 0.0131], ["C", 0.3351, 0.5021, 0.0137], ["C", 0.5004, 0.8349, 0.0153], ["C", 0.4986, 0.3331, 0.0143], ["C", 0.6655, 0.6672, 0.0139], ["C", 0.833, 0.0009, 0.0133], ["C", 0.6634, 0.1665, 0.0146], ["C", 0.8346, 0.5015, 0.0141], ["C", 0.9996, 0.8378, 0.0103], ["C", 0.9993, 0.3351, 0.0161], ["Si", 0.1665, 0.6669, 0.0553], ["Si", 0.3323, 0.9988, 0.0554], ["Si", 0.1657, 0.1659, 0.0554], ["Si", 0.3341, 0.5007, 0.0558], ["Si", 0.5001, 0.8335, 0.0562], ["Si", 0.4996, 0.3334, 0.0559], ["Si", 0.6663, 0.6666, 0.0556], ["Si", 0.8339, 0.9998, 0.0555], ["Si", 0.6658, 0.1665, 0.0563], ["Si", 0.8338, 0.5004, 0.0558], ["Si", 0.0002, 0.8349, 0.0543], ["Si", 1.0, 0.3341, 0.0568], ["C", 0.1667, 0.5, 0.0697], ["C", 0.3333, 0.8333, 0.0697], ["C", 0.1667, 1.0, 0.0697], ["C", 0.3333, 0.3333, 0.0697], ["C", 0.5, 0.6667, 0.0697], ["C", 0.5, 0.1667, 0.0697], ["C", 0.6667, 0.5, 0.0697], ["C", 0.8333, 0.8333, 0.0697], ["C", 0.6667, 1.0, 0.0697], ["C", 0.8333, 0.3333, 0.0697], ["C", 0.0, 0.6667, 0.0697], ["C", 0.0, 0.1667, 0.0697], ["Si", 0.1667, 0.5, 0.1117], ["Si", 0.3333, 0.8333, 0.1117], ["Si", 0.1667, 1.0, 0.1117], ["Si", 0.3333, 0.3333, 0.1117], ["Si", 0.5, 0.6667, 0.1117], ["Si", 0.5, 0.1667, 0.1117], ["Si", 0.6667, 0.5, 0.1117], ["Si", 0.8333, 0.8333, 0.1117], ["Si", 0.6667, 1.0, 0.1117], ["Si", 0.8333, 0.3333, 0.1117], ["Si", 0.0, 0.6667, 0.1117], ["Si", 0.0, 0.1667, 0.1117], ["C", 0.1667, 0.6667, 0.1256], ["C", 0.3333, 0.0, 0.1256], ["C", 0.1667, 0.1667, 0.1256], ["C", 0.3333, 0.5, 0.1256], ["C", 0.5, 0.8333, 0.1256], ["C", 0.5, 0.3333, 0.1256], ["C", 0.6667, 0.6667, 0.1256], ["C", 0.8333, 0.0, 0.1256], ["C", 0.6667, 0.1667, 0.1256], ["C", 0.8333, 0.5, 0.1256], ["C", 0.0, 0.8333, 0.1256], ["C", 0.0, 0.3333, 0.1256], ["Si", 0.1667, 0.6667, 0.1675], ["Si", 0.3333, 0.0, 0.1675], ["Si", 0.1667, 0.1667, 0.1675], ["Si", 0.3333, 0.5, 0.1675], ["Si", 0.5, 0.8333, 0.1675], ["Si", 0.5, 0.3333, 0.1675], ["Si", 0.6667, 0.6667, 0.1675], ["Si", 0.8333, 0.0, 0.1675], ["Si", 0.6667, 0.1667, 0.1675], ["Si", 0.8333, 0.5, 0.1675], ["Si", 0.0, 0.8333, 0.1675], ["Si", 0.0, 0.3333, 0.1675], ["C", 1.0, 0.5, 0.1813], ["C", 0.1667, 0.8333, 0.1813], ["C", 0.0, 0.0, 0.1813], ["C", 0.1667, 0.3333, 0.1813], ["C", 0.3333, 0.6667, 0.1813], ["C", 0.3333, 0.1667, 0.1813], ["C", 0.5, 0.5, 0.1813], ["C", 0.6667, 0.8333, 0.1813], ["C", 0.5, 1.0, 0.1813], ["C", 0.6667, 0.3333, 0.1813], ["C", 0.8333, 0.6667, 0.1813], ["C", 0.8333, 0.1667, 0.1813], ["Si", 1.0, 0.5, 0.2233], ["Si", 0.1667, 0.8333, 0.2233], ["Si", 0.0, 0.0, 0.2233], ["Si", 0.1667, 0.3333, 0.2233], ["Si", 0.3333, 0.6667, 0.2233], ["Si", 0.3333, 0.1667, 0.2233], ["Si", 0.5, 0.5, 0.2233], ["Si", 0.6667, 0.8333, 0.2233], ["Si", 0.5, 1.0, 0.2233], ["Si", 0.6667, 0.3333, 0.2233], ["Si", 0.8333, 0.6667, 0.2233], ["Si", 0.8333, 0.1667, 0.2233], ["C", 0.1667, 0.6667, 0.2373], ["C", 0.3333, 0.0, 0.2373], ["C", 0.1667, 0.1667, 0.2373], ["C", 0.3333, 0.5, 0.2373], ["C", 0.5, 0.8333, 0.2373], ["C", 0.5, 0.3333, 0.2373], ["C", 0.6667, 0.6667, 0.2373], ["C", 0.8333, 0.0, 0.2373], ["C", 0.6667, 0.1667, 0.2373], ["C", 0.8333, 0.5, 0.2373], ["C", 0.0, 0.8333, 0.2373], ["C", 0.0, 0.3333, 0.2373], ["H", 0.1667, 0.6667, 0.261], ["H", 0.3333, 0.0, 0.261], ["H", 0.1667, 0.1667, 0.261], ["H", 0.3333, 0.5, 0.261], ["H", 0.5, 0.8333, 0.261], ["H", 0.5, 0.3333, 0.261], ["H", 0.6667, 0.6667, 0.261], ["H", 0.8333, 0.0, 0.261], ["H", 0.6667, 0.1667, 0.261], ["H", 0.8333, 0.5, 0.261], ["H", 0.0, 0.8333, 0.261], ["H", 0.0, 0.3333, 0.261], ["O", 0.992, 0.2594, 0.9211], ["Ti", 0.8314, 0.5955, 0.762], ["O", 0.3467, 0.5408, 0.6854], ["Ti", 0.6611, 0.4835, 0.9444], ["O", 0.497, 0.5016, 0.6427], ["O", 0.3491, 0.7557, 0.9109], ["O", 0.8276, 0.5258, 0.6947], ["Ti", 0.2956, 0.4731, 0.7862], ["O", 0.5206, 0.0227, 0.6434], ["O", 0.879, 0.0073, 0.9036], ["O", 0.9849, 0.8218, 0.6929], ["O", 0.9701, 0.3302, 0.743], ["O", 0.5243, 0.141, 0.7001], ["O", 0.1701, 0.1595, 0.9136], ["Ti", 0.0536, 0.0126, 0.6861], ["O", 0.1308, 0.3247, 0.8033], ["O", 0.2338, 0.0356, 0.7076], ["O", 0.8456, 0.1939, 0.9668], ["Ti", 0.51, 0.8481, 0.944], ["O", 0.9962, 0.5953, 0.7451], ["O", 0.1459, 0.3405, 0.9662], ["O", 0.9385, 0.1951, 0.8579], ["O", 0.5044, 0.3012, 0.9132], ["Ti", 0.7488, 0.3624, 0.8211], ["O", 0.7053, 0.2163, 0.8832], ["O", 0.5592, 0.229, 0.8137], ["Si", 0.9958, 0.3275, 0.9532], ["O", 0.8079, 0.6411, 0.9636], ["O", 0.9464, 0.0538, 0.712], ["Ti", 0.3279, 0.1514, 0.9247], ["O", 0.0154, 0.511, 0.6426], ["O", 0.7963, 0.5165, 0.7982], ["O", 0.7041, 0.4105, 0.7442], ["O", 0.6728, 0.9418, 0.8524], ["O", 0.595, 0.7781, 0.7099], ["O", 0.5678, 0.4166, 0.8556], ["O", 0.6093, 0.9348, 0.9076], ["Ti", 0.3209, 0.2265, 0.7258], ["Ti", 0.1738, 0.5262, 0.6677], ["O", 0.1938, 0.2314, 0.6932], ["O", 0.5026, 0.9909, 0.9642], ["O", 0.2143, 0.6089, 0.7817], ["O", 0.0012, 0.7701, 0.8435], ["Si", 0.0086, 0.1086, 0.9256], ["O", 0.009, 0.7933, 0.7761], ["O", 0.0517, 0.3662, 0.6919], ["O", 0.3729, 0.5922, 0.8202], ["O", 0.7341, 0.6863, 0.7523], ["Ti", 0.0848, 0.8866, 0.8114], ["Ti", 0.5936, 0.7325, 0.749], ["O", 0.8196, 0.1686, 0.6439], ["Ti", 0.9808, 0.683, 0.6696], ["Ti", 0.7822, 0.088, 0.8826], ["O", 0.3368, 0.2088, 0.6445], ["Ti", 0.489, 0.8031, 0.8783], ["O", 0.668, 0.3412, 0.965], ["O", 0.8386, 0.2691, 0.8085], ["O", 0.326, 0.6693, 0.6419], ["O", 0.2849, 0.9749, 0.91], ["Ti", 0.9524, 0.4452, 0.7139], ["O", 0.6795, 0.6932, 0.8243], ["O", 0.1625, 0.8125, 0.9606], ["Ti", 0.6588, 0.3643, 0.8855], ["O", 0.7573, 0.5167, 0.9089], ["O", 0.4958, 0.6382, 0.8724], ["O", 0.9956, 0.0356, 0.9593], ["O", 0.6675, 0.3204, 0.6441], ["O", 0.213, 0.2874, 0.7479], ["O", 0.4006, 0.1924, 0.7584], ["O", 0.4255, 0.571, 0.756], ["O", 0.0001, 0.4773, 0.9631], ["O", 0.8417, 0.6618, 0.6429], ["Ti", 0.3531, 0.3663, 0.6666], ["O", 0.4726, 0.3644, 0.7016], ["O", 0.779, 0.2807, 0.6983], ["O", 0.2225, 0.8286, 0.8042], ["O", 0.3848, 0.8259, 0.8496], ["O", 0.1406, 0.8136, 0.6448], ["Ti", 0.6567, 0.3657, 0.707], ["O", 0.1903, 0.3656, 0.6431], ["Ti", 0.5185, 0.5435, 0.84], ["Ti", 0.9597, 0.2004, 0.8187], ["O", 0.0516, 0.6821, 0.8948], ["O", 0.9046, 0.0028, 0.8101], ["O", 0.3097, 0.8675, 0.7433], ["O", 0.3575, 0.6889, 0.9644], ["O", 0.0107, 0.0122, 0.6462], ["Ti", 0.1986, 0.7897, 0.9209], ["O", 0.2217, 0.0782, 0.8126], ["O", 0.6235, 0.8571, 0.7812], ["O", 0.3299, 0.1583, 0.9643], ["O", 0.6532, 0.8364, 0.9641], ["O", 0.1051, 0.6185, 0.6926], ["Ti", 0.3983, 0.2192, 0.7982], ["O", 0.5099, 0.4947, 0.9632], ["O", 0.418, 0.3995, 0.8048], ["O", 0.6308, 0.8162, 0.6456], ["Si", 0.9936, 0.6314, 0.8612], ["Ti", 0.3679, 0.9653, 0.7077], ["Ti", 0.2653, 0.6911, 0.8233], ["O", 0.4039, 0.843, 0.6877], ["Ti", 0.7135, 0.8744, 0.8163], ["O", 0.1045, 0.5898, 0.8442], ["Ti", 0.1632, 0.7378, 0.7652], ["Ti", 0.6736, 0.1739, 0.6638], ["O", 0.8389, 0.4789, 0.8567], ["Ti", 0.4901, 0.7385, 0.676], ["Ti", 0.0546, 0.2455, 0.7225]]}, "structure_after_r2scan": {"lattice_angstrom": [[9.228, 5.328, 0.0], [-9.228, 5.328, 0.0], [0.0, 0.0, 45.101]], "sites_fractional": [["Si", 0.0012, 0.5, 0.6066], ["Si", 0.1626, 0.8297, 0.6088], ["Si", 0.0008, 0.0, 0.6094], ["Si", 0.1696, 0.3364, 0.6067], ["Si", 0.3324, 0.6678, 0.6059], ["Si", 0.3337, 0.1716, 0.6083], ["Si", 0.5019, 0.5016, 0.6066], ["Si", 0.6608, 0.8298, 0.6095], ["Si", 0.5007, 0.0017, 0.6074], ["Si", 0.667, 0.3317, 0.6073], ["Si", 0.834, 0.6656, 0.6073], ["Si", 0.8318, 0.1652, 0.6076], ["C", 0.1661, 0.6673, 0.5929], ["C", 0.3311, 0.0007, 0.5957], ["C", 0.1656, 0.167, 0.5942], ["C", 0.3354, 0.5019, 0.5927], ["C", 0.4994, 0.8347, 0.5937], ["C", 0.5017, 0.3341, 0.5937], ["C", 0.6679, 0.6681, 0.5942], ["C", 0.8317, 0.9972, 0.5957], ["C", 0.6671, 0.1667, 0.5928], ["C", 0.833, 0.4984, 0.5937], ["C", 0.9997, 0.8344, 0.5941], ["C", 1.0, 0.332, 0.594], ["Si", 0.1665, 0.6671, 0.5516], ["Si", 0.3325, 1.0, 0.5526], ["Si", 0.1662, 0.1663, 0.5521], ["Si", 0.3337, 0.5003, 0.5514], ["Si", 0.5002, 0.8337, 0.5519], ["Si", 0.5004, 0.3332, 0.5518], ["Si", 0.667, 0.6673, 0.5521], ["Si", 0.8328, 0.9988, 0.5527], ["Si", 0.6668, 0.1667, 0.5515], ["Si", 0.8331, 0.4994, 0.5518], ["Si", 0.0, 0.8338, 0.5522], ["Si", 0.9998, 0.3328, 0.5519], ["C", 0.1667, 0.5, 0.538], ["C", 0.3333, 0.8333, 0.538], ["C", 0.1667, 1.0, 0.538], ["C", 0.3333, 0.3333, 0.538], ["C", 0.5, 0.6667, 0.538], ["C", 0.5, 0.1667, 0.538], ["C", 0.6667, 0.5, 0.538], ["C", 0.8333, 0.8333, 0.538], ["C", 0.6667, 1.0, 0.538], ["C", 0.8333, 0.3333, 0.538], ["C", 0.0, 0.6667, 0.538], ["C", 0.0, 0.1667, 0.538], ["Si", 0.1667, 0.5, 0.496], ["Si", 0.3333, 0.8333, 0.496], ["Si", 0.1667, 1.0, 0.496], ["Si", 0.3333, 0.3333, 0.496], ["Si", 0.5, 0.6667, 0.496], ["Si", 0.5, 0.1667, 0.496], ["Si", 0.6667, 0.5, 0.496], ["Si", 0.8333, 0.8333, 0.496], ["Si", 0.6667, 1.0, 0.496], ["Si", 0.8333, 0.3333, 0.496], ["Si", 0.0, 0.6667, 0.496], ["Si", 0.0, 0.1667, 0.496], ["C", 0.1667, 0.6667, 0.482], ["C", 0.3333, 0.0, 0.482], ["C", 0.1667, 0.1667, 0.482], ["C", 0.3333, 0.5, 0.482], ["C", 0.5, 0.8333, 0.482], ["C", 0.5, 0.3333, 0.482], ["C", 0.6667, 0.6667, 0.482], ["C", 0.8333, 0.0, 0.482], ["C", 0.6667, 0.1667, 0.482], ["C", 0.8333, 0.5, 0.482], ["C", 0.0, 0.8333, 0.482], ["C", 0.0, 0.3333, 0.482], ["Si", 0.1667, 0.6667, 0.4401], ["Si", 0.3333, 0.0, 0.4401], ["Si", 0.1667, 0.1667, 0.4401], ["Si", 0.3333, 0.5, 0.4401], ["Si", 0.5, 0.8333, 0.4401], ["Si", 0.5, 0.3333, 0.4401], ["Si", 0.6667, 0.6667, 0.4401], ["Si", 0.8333, 0.0, 0.4401], ["Si", 0.6667, 0.1667, 0.4401], ["Si", 0.8333, 0.5, 0.4401], ["Si", 0.0, 0.8333, 0.4401], ["Si", 0.0, 0.3333, 0.4401], ["C", 1.0, 0.5, 0.4263], ["C", 0.1667, 0.8333, 0.4263], ["C", 0.0, 0.0, 0.4263], ["C", 0.1667, 0.3333, 0.4263], ["C", 0.3333, 0.6667, 0.4263], ["C", 0.3333, 0.1667, 0.4263], ["C", 0.5, 0.5, 0.4263], ["C", 0.6667, 0.8333, 0.4263], ["C", 0.5, 1.0, 0.4263], ["C", 0.6667, 0.3333, 0.4263], ["C", 0.8333, 0.6667, 0.4263], ["C", 0.8333, 0.1667, 0.4263], ["Si", 1.0, 0.5, 0.3843], ["Si", 0.1667, 0.8333, 0.3843], ["Si", 0.0, 0.0, 0.3843], ["Si", 0.1667, 0.3333, 0.3843], ["Si", 0.3333, 0.6667, 0.3843], ["Si", 0.3333, 0.1667, 0.3843], ["Si", 0.5, 0.5, 0.3843], ["Si", 0.6667, 0.8333, 0.3843], ["Si", 0.5, 1.0, 0.3843], ["Si", 0.6667, 0.3333, 0.3843], ["Si", 0.8333, 0.6667, 0.3843], ["Si", 0.8333, 0.1667, 0.3843], ["C", 0.1667, 0.6667, 0.3703], ["C", 0.3333, 0.0, 0.3703], ["C", 0.1667, 0.1667, 0.3703], ["C", 0.3333, 0.5, 0.3703], ["C", 0.5, 0.8333, 0.3703], ["C", 0.5, 0.3333, 0.3703], ["C", 0.6667, 0.6667, 0.3703], ["C", 0.8333, 0.0, 0.3703], ["C", 0.6667, 0.1667, 0.3703], ["C", 0.8333, 0.5, 0.3703], ["C", 0.0, 0.8333, 0.3703], ["C", 0.0, 0.3333, 0.3703], ["H", 0.1667, 0.6667, 0.3466], ["H", 0.3333, 0.0, 0.3466], ["H", 0.1667, 0.1667, 0.3466], ["H", 0.3333, 0.5, 0.3466], ["H", 0.5, 0.8333, 0.3466], ["H", 0.5, 0.3333, 0.3466], ["H", 0.6667, 0.6667, 0.3466], ["H", 0.8333, 0.0, 0.3466], ["H", 0.6667, 0.1667, 0.3466], ["H", 0.8333, 0.5, 0.3466], ["H", 0.0, 0.8333, 0.3466], ["H", 0.0, 0.3333, 0.3466], ["Si", 0.0012, 0.4963, 0.9998], ["Si", 0.1622, 0.8264, 0.9983], ["Si", 0.999, 0.0058, 0.9969], ["Si", 0.1687, 0.335, 0.0023], ["Si", 0.3326, 0.6711, 1.0], ["Si", 0.333, 0.1631, 0.9995], ["Si", 0.5004, 0.4991, 0.9995], ["Si", 0.6636, 0.8308, 0.0005], ["Si", 0.5006, 0.9989, 0.0002], ["Si", 0.6663, 0.3334, 0.0008], ["Si", 0.8331, 0.6668, 0.0001], ["Si", 0.8327, 0.1681, 0.002], ["C", 0.1639, 0.6637, 0.0139], ["C", 0.3309, 0.9952, 0.0128], ["C", 0.1671, 0.1658, 0.0132], ["C", 0.3359, 0.5037, 0.0132], ["C", 0.4997, 0.8335, 0.0148], ["C", 0.4981, 0.3313, 0.0139], ["C", 0.6665, 0.666, 0.014], ["C", 0.832, 0.9992, 0.0131], ["C", 0.6651, 0.1666, 0.0141], ["C", 0.8359, 0.5003, 0.0136], ["C", 0.0, 0.8372, 0.0116], ["C", 0.0004, 0.3331, 0.0158], ["Si", 0.1659, 0.6659, 0.0557], ["Si", 0.3326, 0.9986, 0.0552], ["Si", 0.1664, 0.1657, 0.0555], ["Si", 0.3344, 0.5012, 0.0556], ["Si", 0.4997, 0.8332, 0.0561], ["Si", 0.4993, 0.3328, 0.0557], ["Si", 0.6664, 0.6664, 0.0557], ["Si", 0.8334, 0.9995, 0.0555], ["Si", 0.666, 0.1665, 0.056], ["Si", 0.8343, 0.5001, 0.0556], ["Si", 0.0002, 0.8347, 0.0548], ["Si", 1.0, 0.3337, 0.0566], ["C", 0.1667, 0.5, 0.0697], ["C", 0.3333, 0.8333, 0.0697], ["C", 0.1667, 1.0, 0.0697], ["C", 0.3333, 0.3333, 0.0697], ["C", 0.5, 0.6667, 0.0697], ["C", 0.5, 0.1667, 0.0697], ["C", 0.6667, 0.5, 0.0697], ["C", 0.8333, 0.8333, 0.0697], ["C", 0.6667, 1.0, 0.0697], ["C", 0.8333, 0.3333, 0.0697], ["C", 0.0, 0.6667, 0.0697], ["C", 0.0, 0.1667, 0.0697], ["Si", 0.1667, 0.5, 0.1117], ["Si", 0.3333, 0.8333, 0.1117], ["Si", 0.1667, 1.0, 0.1117], ["Si", 0.3333, 0.3333, 0.1117], ["Si", 0.5, 0.6667, 0.1117], ["Si", 0.5, 0.1667, 0.1117], ["Si", 0.6667, 0.5, 0.1117], ["Si", 0.8333, 0.8333, 0.1117], ["Si", 0.6667, 1.0, 0.1117], ["Si", 0.8333, 0.3333, 0.1117], ["Si", 0.0, 0.6667, 0.1117], ["Si", 0.0, 0.1667, 0.1117], ["C", 0.1667, 0.6667, 0.1256], ["C", 0.3333, 0.0, 0.1256], ["C", 0.1667, 0.1667, 0.1256], ["C", 0.3333, 0.5, 0.1256], ["C", 0.5, 0.8333, 0.1256], ["C", 0.5, 0.3333, 0.1256], ["C", 0.6667, 0.6667, 0.1256], ["C", 0.8333, 0.0, 0.1256], ["C", 0.6667, 0.1667, 0.1256], ["C", 0.8333, 0.5, 0.1256], ["C", 0.0, 0.8333, 0.1256], ["C", 0.0, 0.3333, 0.1256], ["Si", 0.1667, 0.6667, 0.1675], ["Si", 0.3333, 0.0, 0.1675], ["Si", 0.1667, 0.1667, 0.1675], ["Si", 0.3333, 0.5, 0.1675], ["Si", 0.5, 0.8333, 0.1675], ["Si", 0.5, 0.3333, 0.1675], ["Si", 0.6667, 0.6667, 0.1675], ["Si", 0.8333, 0.0, 0.1675], ["Si", 0.6667, 0.1667, 0.1675], ["Si", 0.8333, 0.5, 0.1675], ["Si", 0.0, 0.8333, 0.1675], ["Si", 0.0, 0.3333, 0.1675], ["C", 1.0, 0.5, 0.1813], ["C", 0.1667, 0.8333, 0.1813], ["C", 0.0, 0.0, 0.1813], ["C", 0.1667, 0.3333, 0.1813], ["C", 0.3333, 0.6667, 0.1813], ["C", 0.3333, 0.1667, 0.1813], ["C", 0.5, 0.5, 0.1813], ["C", 0.6667, 0.8333, 0.1813], ["C", 0.5, 1.0, 0.1813], ["C", 0.6667, 0.3333, 0.1813], ["C", 0.8333, 0.6667, 0.1813], ["C", 0.8333, 0.1667, 0.1813], ["Si", 1.0, 0.5, 0.2233], ["Si", 0.1667, 0.8333, 0.2233], ["Si", 0.0, 0.0, 0.2233], ["Si", 0.1667, 0.3333, 0.2233], ["Si", 0.3333, 0.6667, 0.2233], ["Si", 0.3333, 0.1667, 0.2233], ["Si", 0.5, 0.5, 0.2233], ["Si", 0.6667, 0.8333, 0.2233], ["Si", 0.5, 1.0, 0.2233], ["Si", 0.6667, 0.3333, 0.2233], ["Si", 0.8333, 0.6667, 0.2233], ["Si", 0.8333, 0.1667, 0.2233], ["C", 0.1667, 0.6667, 0.2373], ["C", 0.3333, 0.0, 0.2373], ["C", 0.1667, 0.1667, 0.2373], ["C", 0.3333, 0.5, 0.2373], ["C", 0.5, 0.8333, 0.2373], ["C", 0.5, 0.3333, 0.2373], ["C", 0.6667, 0.6667, 0.2373], ["C", 0.8333, 0.0, 0.2373], ["C", 0.6667, 0.1667, 0.2373], ["C", 0.8333, 0.5, 0.2373], ["C", 0.0, 0.8333, 0.2373], ["C", 0.0, 0.3333, 0.2373], ["H", 0.1667, 0.6667, 0.261], ["H", 0.3333, 0.0, 0.261], ["H", 0.1667, 0.1667, 0.261], ["H", 0.3333, 0.5, 0.261], ["H", 0.5, 0.8333, 0.261], ["H", 0.5, 0.3333, 0.261], ["H", 0.6667, 0.6667, 0.261], ["H", 0.8333, 0.0, 0.261], ["H", 0.6667, 0.1667, 0.261], ["H", 0.8333, 0.5, 0.261], ["H", 0.0, 0.8333, 0.261], ["H", 0.0, 0.3333, 0.261], ["O", 0.0084, 0.247, 0.9213], ["Ti", 0.8378, 0.5823, 0.7638], ["O", 0.3451, 0.5317, 0.6858], ["Ti", 0.6718, 0.4975, 0.946], ["O", 0.4963, 0.4983, 0.6431], ["O", 0.3623, 0.712, 0.9116], ["O", 0.8297, 0.5194, 0.6955], ["Ti", 0.3008, 0.4332, 0.7837], ["O", 0.5168, 0.0172, 0.6435], ["O", 0.8705, 0.9876, 0.9058], ["O", 0.9869, 0.8121, 0.6931], ["O", 0.9691, 0.313, 0.743], ["O", 0.5288, 0.1313, 0.7012], ["O", 0.1579, 0.1055, 0.9126], ["Ti", 0.0562, 0.0009, 0.6852], ["O", 0.1367, 0.3003, 0.8038], ["O", 0.24, 0.0236, 0.7056], ["O", 0.8514, 0.1924, 0.9661], ["Ti", 0.5139, 0.8469, 0.943], ["O", 0.9982, 0.5761, 0.7461], ["O", 0.1541, 0.3378, 0.9665], ["O", 0.9421, 0.1691, 0.8583], ["O", 0.4737, 0.2281, 0.9053], ["Ti", 0.7433, 0.3493, 0.8235], ["O", 0.7086, 0.1928, 0.8827], ["O", 0.5639, 0.1968, 0.8108], ["Si", 0.005, 0.3204, 0.9526], ["O", 0.8197, 0.6517, 0.9639], ["O", 0.9504, 0.0428, 0.7118], ["Ti", 0.3151, 0.0965, 0.9247], ["O", 0.0151, 0.5072, 0.6429], ["O", 0.7925, 0.5004, 0.8], ["O", 0.7032, 0.403, 0.7452], ["O", 0.6725, 0.9137, 0.8526], ["O", 0.5967, 0.7581, 0.7098], ["O", 0.5887, 0.3853, 0.8511], ["O", 0.6052, 0.9182, 0.9067], ["Ti", 0.3257, 0.2118, 0.7246], ["Ti", 0.1739, 0.5181, 0.6675], ["O", 0.1974, 0.2207, 0.6935], ["O", 0.5105, 0.9928, 0.9636], ["O", 0.2225, 0.5742, 0.781], ["O", 0.0349, 0.7414, 0.8491], ["Si", 0.0087, 0.0884, 0.926], ["O", 0.0236, 0.7632, 0.7811], ["O", 0.0546, 0.3549, 0.6923], ["O", 0.3841, 0.5559, 0.8192], ["O", 0.7557, 0.6882, 0.7541], ["Ti", 0.1145, 0.8498, 0.8157], ["Ti", 0.6009, 0.7138, 0.7487], ["O", 0.818, 0.1639, 0.644], ["Ti", 0.9826, 0.6749, 0.6689], ["Ti", 0.7804, 0.0632, 0.8815], ["O", 0.3364, 0.2034, 0.6443], ["Ti", 0.4918, 0.764, 0.8796], ["O", 0.6691, 0.3459, 0.9645], ["O", 0.8463, 0.2677, 0.8111], ["O", 0.3259, 0.6633, 0.6424], ["O", 0.2896, 0.916, 0.915], ["Ti", 0.954, 0.43, 0.7141], ["O", 0.6869, 0.6765, 0.8227], ["O", 0.1442, 0.7948, 0.9625], ["Ti", 0.6476, 0.3294, 0.8857], ["O", 0.7211, 0.4907, 0.9082], ["O", 0.5119, 0.6043, 0.8716], ["O", 0.9961, 0.0269, 0.9604], ["O", 0.6658, 0.3145, 0.6443], ["O", 0.2193, 0.2761, 0.7481], ["O", 0.3937, 0.1584, 0.7565], ["O", 0.4437, 0.5444, 0.7557], ["O", 0.0101, 0.4733, 0.9622], ["O", 0.8418, 0.6565, 0.6432], ["Ti", 0.3515, 0.358, 0.666], ["O", 0.4747, 0.3534, 0.7011], ["O", 0.7812, 0.2742, 0.6983], ["O", 0.2464, 0.7948, 0.8054], ["O", 0.3867, 0.7794, 0.8507], ["O", 0.1411, 0.8086, 0.6449], ["Ti", 0.6616, 0.3615, 0.7075], ["O", 0.1893, 0.3578, 0.6431], ["Ti", 0.5325, 0.5206, 0.838], ["Ti", 0.9596, 0.1892, 0.819], ["O", 0.064, 0.6269, 0.8999], ["O", 0.8856, 0.997, 0.8067], ["O", 0.3062, 0.8435, 0.7437], ["O", 0.3358, 0.698, 0.9638], ["O", 0.0106, 0.0057, 0.646], ["Ti", 0.2022, 0.7337, 0.9286], ["O", 0.2327, 0.0442, 0.8146], ["O", 0.6062, 0.8284, 0.7809], ["O", 0.3326, 0.1502, 0.9634], ["O", 0.6451, 0.8231, 0.964], ["O", 0.106, 0.6077, 0.693], ["Ti", 0.4025, 0.1845, 0.7969], ["O", 0.5134, 0.4968, 0.9632], ["O", 0.4236, 0.3647, 0.8029], ["O", 0.6323, 0.8127, 0.6456], ["Si", 0.0121, 0.5923, 0.8653], ["Ti", 0.3741, 0.9546, 0.7089], ["Ti", 0.2712, 0.6443, 0.8239], ["O", 0.4122, 0.8359, 0.6885], ["Ti", 0.7063, 0.8553, 0.815], ["O", 0.1142, 0.5437, 0.8464], ["Ti", 0.1711, 0.7072, 0.7662], ["Ti", 0.67, 0.1657, 0.6635], ["O", 0.85, 0.4554, 0.8596], ["Ti", 0.4934, 0.7272, 0.6756], ["Ti", 0.0578, 0.2325, 0.7224]]}, "definitions": "The barrier for holes is the channel's valence edge less the insulator's, and that for electrons is the insulator's conduction edge less the channel's. By our own rule, the glass's valence edge passes over one filled level for every 20 anions, which in oxides usually puts it 0.2 to 0.7 eV under the highest, and with nitrogen can put it further. Its conduction edge passes over up to as many empty levels that are spread over fewer than ten atoms.", "notes_on_the_results": {"known_limit": "Against 12 measured cases on GaN and SiC, ten of this method's conduction edges were within about 0.8 eV, as often high as low. MgO's was about 3 eV too low, and that of an oxide of Al and Ti 1.5 eV too high. So a change in the barrier for electrons between insulators was no better than predicting none. "}, "run_times": ["r²SCAN and HSE06 on the channel's crystal (8 atoms): 8 s on 16 vCPUs (Intel Xeon).", "melt, quench and vibrations of the glass with PET-MAD, 6 runs (108 atoms): 3,238 to 3,544 s each on 4 vCPUs (AMD EPYC).", "r²SCAN relaxation of the glass in the DFT code, 6 runs (108 atoms): 211 to 749 s each on 16 vCPUs (AMD EPYC, Intel Xeon).", "levels of the glass in the DFT code, once with HSE06 and twice with dielectric-dependent PBE0, 6 runs (108 atoms): 334 to 877 s each on 16 vCPUs (AMD EPYC, Intel Xeon).", "melt and quench of the insulator on the channel with PET-MAD, 10 runs (276 atoms): 779 to 1,885 s each on 16 vCPUs (AMD EPYC, Intel Xeon).", "r²SCAN relaxation of the stack in the DFT code, 10 runs (372 atoms): 188 to 739 s each on 16 vCPUs (AMD EPYC, Intel Xeon)."]}